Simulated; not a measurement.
{"formula": "NiSnSe4", "space_group": "Imma", "property": "Bader charges", "method": {"name": "r²SCAN, with Bader's analysis of the density", "program": "our DFT code", "known_error": "In our tests on over 100 crystals, our DFT code's and VASP's mean charges of an element differed by 0.01 e in the median, and by about 0.3 e at most, in perchlorates, where our DFT code's match a calculation with all the electrons."}, "notes": ["Sites are numbered by element in the order of the structure's list, and are given only where an element's atoms differ by 0.05 e or more.", "A Bader charge is not an oxidation state: in a salt it's usually smaller, and in an alloy it also counts how the atoms share the space.", "Our own script averages the atoms' charges, and gives any maximum of the density on a bond between two like atoms of a non-metal or metalloid to those atoms.", "Electrons between the atoms, as in an electride, count as an atom's unless the density has a maximum there.", "The values leave out spin–orbit coupling."], "values": {"mean_charges_e": {"Ni": 0.56, "Sn": 1.35, "Se": -0.48}, "charges_of_unlike_sites_e": {"Se1": -0.4, "Se2": -0.55}, "mean_basin_volumes_Å3": {"Ni": 10.7, "Sn": 16.9, "Se": 29.1}}, "structure": {"cell": {"a": 7.257, "b": 7.698, "c": 10.305}, "sites": [["Ni", "4c", 0.25, 0.25, 0.25], ["Sn", "4a", 0, 0, 0], ["Se", "8h", 0, 0.0414, 0.2582], ["Se", "8i", 0.2404, 0.25, 0.4874]], "relaxed_in": "r²SCAN", "starting_structure": "a calculated one from the Alexandria database"}, "ground_state": {"method": "r²SCAN", "program": "our DFT code", "energy_above_hull_meV_per_atom": 77, "magnetic_order": "none"}, "run_times": {"this_property": ["Our DFT code, r²SCAN single point with Bader charges (12 atoms, 7×7×7 k-mesh): 30 s on 16 vCPUs (Intel Xeon)."]}}